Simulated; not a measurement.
{"formula": "Sr2RhTaO6", "space_group": "I4/m", "property": "point defect", "of": {"defect": "interstitial O"}, "method": {"name": "HSE06 supercell at one k-point, with the atoms held where r²SCAN left them after a search in PBEsol, and corrected for its size", "program": "VASP 6.6.1, with our DFT code for the band gap and the permittivities, and pydefect 0.10.1 for the correction"}, "notes": ["Charges from 0 to −2 were calculated, in a supercell of 60 atoms whose images lie 9.7 Å apart. There, at one mean-value k-point, away from Γ, VASP relaxed nine defect structures with PBEsol, and then, with r²SCAN, the best at each charge that the defect held. A relaxation stops, often at its first step in the second functional, once it is predicted to gain under 4 meV more in the first or 8 meV in the second, and that gain is counted. One that runs out of steps may have up to 50 meV left. The size correction (after Kumagai and Oba) uses a static permittivity of 18 to 21 by axis.", "Only its likeliest places were calculated, so a lower one may have been missed. Only the nearest neighbours are listed, so longer bonds may be left out.", "In such a compound of Rh and Ta, HSE06's gap may be too wide as well as too narrow, and the levels' depths err with it.", "The remaining notes are on the crystal's structure and ground state.", "In our tests on compounds of Rh, Ir, Pd, Pt or Au with oxygen or a halogen, the gap in r²SCAN was typically 30 to 50% narrower than HSE06's, which may itself be too wide."], "caution": "Some of these results are doubtful; see the notes after them.", "values": {"host_band_gap_eV": 3.02, "stable_charges": [0, -2], "further_charges_may_be_stable": true, "transition_levels": [{"charges": "0/-2", "above_valence_band_eV": 1.82, "below_conduction_band_eV": 1.2}]}, "structure": {"cell": {"a": 5.593, "c": 8.001}, "sites": [["Sr", "4d", 0, 0.5, 0.25], ["Rh", "2a", 0, 0, 0], ["Ta", "2b", 0, 0, 0.5], ["O", "4e", 0, 0, 0.2534], ["O", "8h", 0.2157, 0.2913, 0]], "relaxed_in": "r²SCAN", "starting_structure": "a calculated one, made by putting other elements into a structure from the Materials Project or the Crystallography Open Database and relaxing it with the learned potential PET-OMat"}, "ground_state": {"method": "r²SCAN", "program": "our DFT code", "energy_above_hull_meV_per_atom": 0, "magnetic_order": "none"}, "notes_on_the_results": {"notes": ["VASP then ran HSE06 on three of the defect's structures and on the perfect cell, with the atoms held. Those are the states that were stable in r²SCAN or might become so, and the hybrid hasn't tested any other charge. The valence-band top is the perfect cell's highest level, moved by r²SCAN's step from its k-point to the true top, and the gap of 3.0 eV is HSE06's by our DFT code. These values leave out spin–orbit coupling, which narrows the ground state's gap by 0.04 eV.", "As the Fermi level rises through the gap, the defect's charge goes from 0 to −2. (0/−2) lies 1.82 eV above the valence-band top and 1.20 eV below the conduction-band bottom. It takes more than one electron at once (negative U), and there the charge −1 lies 0.16 eV higher. No positive state was found to be stable in the gap.", "Counting from the valence-band top, the study from r²SCAN's energies, in the same gap, has (0/−1) at 1.61 eV; (−1/−2) at 1.72 eV.", "At a charge of −2, it has 1 Ta at 1.88 Å and 2 Sr at 2.25 to 2.29 Å, and 2 O atoms have moved 0.8 Å away from it. At a charge of 0, it has 1 O at 1.50 Å.", "At a charge of 0, HSE06 leaves a force of 1.7 eV/Å, net of any in the perfect cell, on an atom, so that state might gain up to some tenths of an eV by relaxing.", "No run was made at a positive charge, since the search stops where PBEsol shows no level of the defect's own for more holes, so such a state isn't ruled out.", "Another form of this crystal is 1 meV per atom lower, so this one may be unstable to a distortion that this supercell can't hold."], "on_the_method": {"known_error": "This sort of defect wasn't checked systematically, but donors' levels deeper than 0.1 eV were 0.3 eV from measured ones on average, and anion vacancies' 0.5 eV."}}, "run_times": {"this_property": ["Our DFT code, HSE06 single point with band energies (10 atoms, 4×4×4 k-mesh, bands at 3 k-points): 24 s on 16 vCPUs (AMD EPYC).", "Our DFT code, r²SCAN single point with band energies (10 atoms, 6×6×6 k-mesh, bands at 4 k-points): 12 s on 4 vCPUs (AMD EPYC).", "Our DFT code, r²SCAN DFPT Γ-point phonons, permittivity and Born charges with their ground state (10 atoms, 5×5×5 k-mesh, further k-points of its own for the field's response): 26 s on 16 vCPUs (AMD EPYC).", "pydefect, finite-size charge corrections, 8 runs: 2 to 3 s each on 4 vCPUs (AMD EPYC), summing to 18 s.", "Its runs, timed or not, include those on the perfect crystal, and the semilocal search for the defect's structures."]}}